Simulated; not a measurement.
{"formula": "Pt12AlSn3", "space_group": "P4/mmm", "property": "relaxed structure and formation energy", "method": {"name": "r²SCAN", "program": "our DFT code", "known_error": "On alloys and other crystals with few anions or none in our tests, it missed measured formation enthalpies by 0.05 eV per atom and volumes by 1.5% on average. Its competing phases and elements may have used any of our builds. Put on one zero, their energies agreed within 0.13 meV per atom in nine of ten, but about one magnetic run in fifty ended in another state."}, "notes": ["A learned potential took the relaxation's first steps, and DFT finished it. No distortion of lower symmetry was looked for, except any that an order of spins or orbitals brings, so the crystal may be unstable against one.", "The values with spin–orbit coupling rest on a further run, with no atom moved. All the others leave it out. In our tests on six compounds, our DFT code and VASP differed by 0.01 eV per atom on average in the coupling's effect on the formation energy.", "The hull is built from a list of measured and predicted phases of these elements, in the same method. Most of those were relaxed by a learned potential and then loosely by DFT, which in a few left the potential's cell as it was.", "In our tests the cohesive energies of 22 transition metals missed by 0.4 eV per atom on average, and a compound carries its elements' errors in proportion.", "The states at the Fermi level are averaged over about 0.1 eV.", "A label such as Pt1 counts that element's sites, in the structure's order.", "The formation energy is relative to fcc Pt, fcc Al and grey Sn.", "Our list of phases has no other structure of this formula, so none was compared.", "r²SCAN puts grey tin, the reference for Sn, about 0.1 eV per atom too far below white tin, the metal (against the real difference in Mehl et al., arXiv:2010.07168). So a metal's formation energy can be about 0.1 eV too high for each Sn atom, as our fit to measured intermetallics also finds, with a wide scatter. That changes its energy above the hull only where elemental Sn is a competing phase."], "structure": {"cell": {"a": 3.991, "c": 15.978}, "sites": [["Pt", "1a", 0, 0, 0], ["Pt", "1b", 0, 0, 0.5], ["Pt", "2g", 0, 0, 0.2461], ["Pt", "4i", 0, 0.5, 0.1172], ["Pt", "4i", 0, 0.5, 0.3728], ["Al", "1c", 0.5, 0.5, 0], ["Sn", "1d", 0.5, 0.5, 0.5], ["Sn", "2h", 0.5, 0.5, 0.2439]], "relaxed_in": "r²SCAN", "before_relaxation": {"source": "a calculated one from the Alexandria database", "space_group": "P4/mmm", "cell": {"a": 4.024, "c": 16.109}, "sites": [["Pt", "1a", 0, 0, 0], ["Pt", "1b", 0, 0, 0.5], ["Pt", "2g", 0, 0, 0.246], ["Pt", "4i", 0, 0.5, 0.1169], ["Pt", "4i", 0, 0.5, 0.3728], ["Al", "1c", 0.5, 0.5, 0], ["Sn", "1d", 0.5, 0.5, 0.5], ["Sn", "2h", 0.5, 0.5, 0.2438]]}}, "values": {"formation_energy_eV_per_atom": -0.479, "energy_above_hull_meV_per_atom": 0, "cohesive_energy_eV_per_atom": 5.58, "band_gap_eV": 0.0, "states_at_fermi_level_per_eV_per_atom": 0.34, "unenhanced_sommerfeld_coefficient_mJ_per_K2_per_mol_of_atoms": 0.81, "density_g_per_cm3": 17.77, "volume_Å3_per_atom": 15.91, "magnetic_order": "none", "formation_energy_with_spin_orbit_eV_per_atom": -0.442, "band_gap_with_spin_orbit_eV": 0.0, "states_at_fermi_level_with_spin_orbit_per_eV_per_atom": 0.42, "dimensions_of_bonding": 3, "is_polar": false, "nearest_neighbours_Å": {"Pt–Al": 2.74, "Pt–Pt": 2.74, "Pt–Sn": 2.82}, "neighbours": {"Pt1": "8 Pt at 2.74 Å and 4 Al at 2.82 Å [cuboctahedron]", "Pt2 and Pt3": "4 Sn at 2.82 Å and 8 Pt at 2.84 to 2.87 Å [cuboctahedron]", "Pt4": "8 Pt (2 at 2.74, 4 at 2.82 and 2 at 2.87 Å), 2 Al at 2.74 Å and 2 Sn at 2.84 Å [cuboctahedron]", "Pt5": "8 Pt (4 at 2.82, 2 at 2.84 and 2 at 2.85 Å) and 4 Sn (2 at 2.85 and 2 at 2.87 Å) [cuboctahedron]", "Al": "12 Pt (8 at 2.74 and 4 at 2.82 Å) [cuboctahedron]", "Sn1 and Sn2": "12 Pt at 2.82 to 2.87 Å [cuboctahedron]"}, "shortest_distances_of_other_pairs_Å": {"Al–Sn": 3.9, "Al–Al": 3.99, "Sn–Sn": 3.99}, "lowest_mixture_of_other_formulas": [{"formula": "Pt9AlSn2", "space_group": "P4/mmm", "share_of_atoms": 0.75, "formation_energy_eV_per_atom": -0.508, "structure_is_from": "Alexandria"}, {"formula": "Pt3Sn", "space_group": "Pm-3m", "share_of_atoms": 0.25, "formation_energy_eV_per_atom": -0.393, "structure_is_from": "the Materials Project"}], "energy_above_that_mixture_meV_per_atom": 0}, "notes_on_the_results": {"notes": ["The relaxed crystal is itself among the listed phases, one from Alexandria.", "No lower state came from starting with parallel or opposed spins."]}, "run_times": {"relaxation_and_ground_state": ["The learned potential PET-MAD, first guess at the structure, which DFT may not use (16 atoms): 21 s on 4 vCPUs (AMD EPYC).", "Our DFT code, r²SCAN single point, 3 runs (16 atoms): from 9 s (243 k-points, light settings) to 14 s (196 k-points, light settings) on 4 vCPUs (AMD EPYC), summing to 36 s.", "Our DFT code, r²SCAN single point, 9 runs: from 10 s (16 atoms, 243 k-points, spin-polarised, light settings) to 26 s (16 atoms, 864 k-points) on 16 vCPUs (AMD EPYC), summing to 2.6 min.", "Our DFT code, r²SCAN relaxation (16 atoms, 196 k-points, 5 steps): 12 s on 16 vCPUs (AMD EPYC).", "Our DFT code, r²SCAN single point with band energies (16 atoms, 196 k-points, bands at 111 k-points): 17 s on 16 vCPUs (AMD EPYC).", "Our DFT code, r²SCAN single point with density of states (16 atoms, 98 k-points, 784-point k-mesh for the density of states): 17 s on 16 vCPUs (AMD EPYC).", "Our DFT code, r²SCAN+SOC single point with density of states (16 atoms, 98 k-points, 784-point k-mesh for the density of states): 46 s on 16 vCPUs (AMD EPYC).", "Together these used 70 vCPU-minutes."]}}